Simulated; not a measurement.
{"material": "amorphous Ge₁₇In₁₂Ag₅Te₆₆", "nominal_atomic_percent": {"Ag": 5.0, "Ge": 17.0, "In": 12.0, "Te": 66.0}, "how_its_cells_were_made": "The learned potential PET-MAD-S 1.6 cooled 6 melts of about 100 atoms (starting temperature 900 to 1000 K) at 6.7 to 8.1 K/ps, under 1 GPa and with its pressure corrected to DFT's, to 45% of their starting temperature, and then to 300 K in a few ps. VASP, in r²SCAN+rVV10 without spin, then relaxed each glass's atoms and volume at 0 K. The melts were cooled under a load, which was chosen to bring six trial glasses near their measured densities. So fast a quench leaves more disorder than a real glass has, and the composition may really crystallise or unmix.", "cells": 6, "density": {"method": "The volume that VASP's r²SCAN+rVV10 gave after the learned potential's quench.", "known_error": "It was about 4% under the measured density in 32 chalcogenide glasses and films.", "g_per_cm3": 5.81}, "thermal_conductivity": {"method": "Calculated by the harmonic theory of Allen and Feldman, in r²SCAN+rVV10 without spin, by our plane-wave PAW DFT code. That relaxed each cell's atoms again at its volume, to 0.003 eV/Å, and found its force constants by perturbation theory, at 420 eV and Γ. They were interpolated to 4×4×4 wavevectors, with the long-ranged forces of the Born charges. Those forces are left out in cells 1, 2, 3 and 5, and the levels there are smeared by 0.05 eV. A mode's diffusivity sums its couplings to the others by the heat flux, and we gave that sum's delta function a Gaussian's standard deviation of 0.28 to 0.3 meV, which is four spacings of the lower half of the modes. The modes have Bose–Einstein statistics, and the structure is frozen at every temperature. Anharmonicity, the long free paths of sound waves, any electrons' heat and a film's interfaces are left out.", "known_error": "It usually reads low, and it failed its check on changes. For about 35 chalcogenide glasses and films at room temperature, it gave a median of about 0.75 of the measured value, and 0.6 to 1.15 for eight in ten. Most bulk selenides read about 0.7, as did Ge₂Sb₂Te₅, the best-measured film, while one laboratory's films and two Te-rich glasses mostly read high. It followed the changes among bulk Ge–Ga–Se glasses, but among like tellurides it did worse than assuming none. Other temperatures are unchecked, and many such glasses soften or crystallise below 600 K.", "numerical_tests": "In tests on about ten chalcogenide cells, another k-point moved the value at 300 K by up to 4%, and the recommended 500 eV by about 1% at most. Leaving out the Born charges' forces lowered it by 2 to 6%. VASP's force constants, with our own sum, gave 7% more in one cell. Twice the atoms moved GeSe₂'s by −1 ± 3%.", "at_300_k_w_per_m_k": 0.14, "its_standard_error_over_the_cells": 0.004, "by_cell_at_300_k_w_per_m_k": {"1": 0.144, "2": 0.149, "3": 0.152, "4": 0.138, "5": 0.135, "6": 0.122}, "thermal_diffusivity_at_300_k_mm2_per_s": 0.115, "by_temperature_w_per_m_k": {"100 K": 0.132, "150 K": 0.137, "200 K": 0.139, "250 K": 0.14, "300 K": 0.14, "400 K": 0.141, "500 K": 0.141, "600 K": 0.141}, "notes_on_the_results": {"cautions": ["Cell 5: Its response to a field was very uneven, or off by over 10% by the program's estimate, so it was run again without the field."]}}, "minimum_thermal_conductivity": {"method": "Cahill and Pohl's formula, for comparison, with the speeds of sound from Voigt's averages of VASP's r²SCAN+rVV10 elastic constants. For those a learned potential proposed how the ions follow a strain.", "known_error": "It reads high. For about 35 chalcogenides, the value at 300 K was a median 1.3 times the measured one, and 1.1 to 2.1 for eight in ten. Such cells' Young's moduli average about 14% under the measured ones, so the speeds are probably a little low.", "longitudinal_and_transverse_speeds_km_per_s": [2.42, 1.29], "at_300_k_w_per_m_k": 0.27, "at_high_temperature_w_per_m_k": 0.27}, "thermodynamics": {"method": "Our harmonic sums over the same r²SCAN+rVV10 modes of our DFT code, at constant volume.", "known_error": "They weren't checked against measurements. They leave out anharmonicity, expansion, the glass transition and the configurational entropy.", "heat_capacity_j_per_g_k": {"100 K": 0.177, "150 K": 0.196, "200 K": 0.204, "250 K": 0.208, "300 K": 0.21, "400 K": 0.213, "500 K": 0.214, "600 K": 0.214}, "vibrational_entropy_at_300_k_j_per_k_and_mole_of_atoms": 48.8, "zero_point_energy_mev_per_atom": 18.4}, "vibrations": {"method": "Our sums over the same harmonic r²SCAN+rVV10 modes and Allen–Feldman diffusivities of our DFT code, with the cells pooled. A participation ratio is 1 where all atoms share a mode's energy equally.", "known_error": "They weren't checked against measurements. In four cells of various glasses, VASP's wavenumbers agreed within about 5 cm⁻¹ (root mean square). So small a cell describes the lowest band poorly, and overstates a localised mode's participation ratio.", "columns": ["per cent of the modes", "their mean diffusivity in mm²/s", "per cent of the conductivity at 300 K", "their mean participation ratio at Γ", "per cent of the infrared intensity at Γ, by the Born charges of cells 4 and 6"], "by_wavenumber_per_cm": {"0 to 20": [3.0, 0.455, 12.3, 0.34, 0.7], "20 to 40": [12.7, 0.254, 28.6, 0.46, 4.1], "40 to 60": [16.8, 0.178, 26.7, 0.5, 7.1], "60 to 80": [13.7, 0.122, 14.9, 0.42, 7.6], "80 to 100": [8.9, 0.069, 5.4, 0.27, 9.5], "100 to 120": [9.2, 0.054, 4.3, 0.24, 12.1], "120 to 140": [9.0, 0.045, 3.5, 0.23, 15.3], "140 to 160": [8.6, 0.031, 2.3, 0.19, 14.5], "160 to 180": [8.0, 0.022, 1.5, 0.13, 11.9], "180 to 200": [4.7, 0.008, 0.3, 0.06, 6.1], "200 to 220": [2.8, 0.004, 0.1, 0.04, 5.5], "220 to 240": [2.1, 0.003, 0.0, 0.03, 5.3], "240 to 260": [0.4, 0.001, 0.0, 0.02, 0.3]}}, "run_times": ["r²SCAN+rVV10 relaxation, perturbation theory and Allen–Feldman sums in our DFT code, 4 runs (98 to 102 atoms): 3,540 to 4,792 s each on 16 vCPUs (AMD EPYC).", "r²SCAN+rVV10 relaxation, perturbation theory with a field and Allen–Feldman sums in our DFT code, 3 runs (98 to 102 atoms): 3,228 to 5,609 s each on 16 vCPUs (AMD EPYC)."]}